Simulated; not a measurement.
{"formula": "Ni14IrGe", "space_group": "Amm2", "property": "Bader charges", "method": {"name": "r²SCAN, with Bader's analysis of the density", "program": "our DFT code", "known_error": "In our tests on over 100 crystals, our DFT code's and VASP's mean charges of an element differed by 0.01 e in the median, and by about 0.3 e at most, in perchlorates, where our DFT code's match a calculation with all the electrons."}, "notes": ["Sites are numbered by element in the order of the structure's list, and are given only where an element's atoms differ by 0.05 e or more.", "A Bader charge is not an oxidation state: in a salt it's usually smaller, and in an alloy it also counts how the atoms share the space.", "Our own script averages the atoms' charges, and gives any maximum of the density on a bond between two like atoms of a non-metal or metalloid to those atoms.", "Electrons between the atoms, as in an electride, count as an atom's unless the density has a maximum there.", "The values leave out spin–orbit coupling.", "The remaining notes are on the crystal's structure and ground state.", "r²SCAN can give a metal moments that are too large, or that the real one lacks, and can choose the wrong order."], "structure": {"cell": {"a": 8.162, "b": 4.969, "c": 8.692}, "sites": [["Ni", "2a", 0, 0, -0.0001], ["Ni", "2a", 0, 0, 0.5], ["Ni", "4c", 0.2439, 0, 0.6646], ["Ni", "4c", 0.2467, 0, 0.1658], ["Ni", "4d", 0, 0.2496, 0.2494], ["Ni", "4e", 0.5, 0.2486, 0.5799], ["Ni", "8f", 0.244, 0.2487, 0.4169], ["Ir", "2b", 0.5, 0, 0.8289], ["Ge", "2b", 0.5, 0, 0.3292]], "relaxed_in": "r²SCAN", "starting_structure": "a calculated one from the Alexandria database"}, "values": {"mean_charges_e": {"Ni": 0.02, "Ir": -0.66, "Ge": 0.33}, "charges_of_unlike_sites_e": {"Ni1": 0.02, "Ni2": -0.04, "Ni3": 0.05, "Ni4": 0.02, "Ni5": -0.01, "Ni6": 0.03, "Ni7": 0.04}, "mean_basin_volumes_Å3": {"Ni": 10.6, "Ir": 15.8, "Ge": 11.7}}, "ground_state": {"method": "r²SCAN", "program": "our DFT code", "energy_above_hull_meV_per_atom": 46, "magnetic_order": "ferromagnetic"}, "run_times": {"this_property": ["Our DFT code, r²SCAN single point with Bader charges (16 atoms, 1,296 k-points, spin-polarised): 13 min on 16 vCPUs (Intel Xeon)."]}}